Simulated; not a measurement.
{"formula": "MoCrRh4", "space_group": "Amm2", "property": "plasma frequency and Fermi velocity", "method": {"name": "r²SCAN", "program": "The DFT code and BoltzTraP2 26.3.1", "known_error": "In our tests on 28 metals, its plasma frequencies missed the measured ones by 13% in the median and were mostly too high, most of all in the magnets Fe and FeSn, at 1.7 and 2.6 times the measured."}, "notes": ["BoltzTraP2 interpolated the bands from 7034 irreducible k-points. The sums over the Fermi surface are at 300 K, without spin–orbit coupling. The plasma frequency is Drude's, unscreened. All electrons are taken to have one mean free path λ, which isn't calculated. Correlations that make electrons heavier are left out.", "These are the figures of the magnetic order that is given, and can change much with that order.", "The remaining notes are on the crystal's structure and ground state.", "r²SCAN puts the magnetic metals Cr, Fe and Co too low in energy beside many of their compounds, so one that has been made can seem unstable, most of all where that element is among its competing phases.", "r²SCAN can give a metal moments that are too large, or that the real one lacks, and can choose the wrong order."], "values": {"plasma_frequency_eV": 3.71, "rms_fermi_velocity_1e5_m_per_s": 2.9, "resistivity_times_mean_free_path_1e-16_ohm_m2": 11.5, "lowest_plasma_frequency_eV": 2.42, "highest_plasma_frequency_eV": 5.02, "resistivity_times_mean_free_path_along_best_axis_1e-16_ohm_m2": 7.09, "resistivity_times_mean_free_path_along_worst_axis_1e-16_ohm_m2": 23.9}, "structure": {"cell": {"a": 4.333, "b": 2.731, "c": 14.056}, "sites": [["Mo", "2a", 0, 0, 0], ["Cr", "2b", 0.5, 0, 0.2223], ["Rh", "2a", 0, 0, 0.3352], ["Rh", "2a", 0, 0, 0.6697], ["Rh", "2b", 0.5, 0, 0.5569], ["Rh", "2b", 0.5, 0, 0.8858]], "relaxed_in": "r²SCAN", "starting_structure": "a calculated one from the Alexandria database"}, "ground_state": {"method": "r²SCAN", "program": "dft", "energy_above_hull_meV_per_atom": 57, "magnetic_order": "antiferromagnetic"}, "notes_on_the_results": {"notes": ["The plasma frequency is 5.02 eV along b, 3.20 along a and 2.42 along c, with a root mean square of 3.71. On their own k-mesh, these sums have 0.87 states per eV and atom at the Fermi level.", "The resistivity times λ is 7.09 × 10⁻¹⁶ Ω m² along b, 12.9 along a and 23.9 along c, with a harmonic mean of 11.5."]}, "run_times": {"this_property": ["r²SCAN single point with band energies, 31 runs (12 atoms, 648 k-points, spin-polarised): from 55 s (bands at 440 k-points) to 2.5 min (bands at 355 k-points) on 16 vCPUs (AMD EPYC), summing to 47 min.", "BoltzTraP2, band interpolation and Boltzmann transport, 4 runs (12 atoms, 20 bands): from 6 s (140 irreducible k-points) to 47 s (2,613 irreducible k-points) on 4 vCPUs (AMD EPYC), summing to 69 s.", "BoltzTraP2, band interpolation and Boltzmann transport (12 atoms, 20 bands, 7,034 irreducible k-points): 3.0 min on 32 vCPUs (AMD EPYC).", "Together these used 14 vCPU-hours."]}}